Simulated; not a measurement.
{"film": "amorphous InGaZnO₄ of low density (4.75 g/cm³)", "defect": "one added H", "method": "Plane-wave PAW DFT in VASP 6.6.1, with the potentials In_d, Ga_d_GW, Zn, O and H, at 450 eV, in a periodic amorphous cell of about 72 metal atoms, made self-consistent at the one k-point (¼, ¼, ¼). Each run begins with a rough one in PBEsol, which in a charged cell gives a BRMIX warning, as it starts from neutral atoms. Every run is a single point at a structure that r²SCAN relaxed in our DFT code, in a cell that a learned potential had quenched. A defect's structure is a minimum from a search about one site. It needn't be the lowest there, nor its charge the stable one. The cell has one defect for about 100 O, and a uniform background cancels any charge. Its O are matched to the perfect film's by the least movement, which also names any vacant site, and a distance from the defect is from the nearest of that site and its H. r²SCAN and LAK are meta-GGAs, and HSE06 is a screened hybrid. A shift is a core electron's binding energy, as XPS sees it, less its element's mean in the perfect cell. An initial-state shift has no hole, and is that of the depth of r²SCAN's 1s level, for the metals too. A shift with the hole comes from the cost in total energy of taking an electron from one atom's O 1s, In 3d, Ga 2p or Zn 2p shell and out of the cell, while the valence electrons relax, without spin, and the atoms and the other core electrons are held. That cost less the 1s level's depth is set against its mean over eight O, or two atoms of that metal, drawn at random from the perfect cell, and the difference is added to the initial-state shift. A defect's cell is aligned with the perfect one on the levels of the half of the atoms that lie furthest from the defect. The atoms described are any hydroxyl's O, the nearest metal to any H on metal and, where electrons are trapped, the nearby metal or pair of metals whose spheres gain most s electrons in r²SCAN. Beside an H, those must also match the metals that hold the electrons in our DFT code. If that leaves no O or no metal, the most changed one is added, which is that within 4 Å whose 1s level the defect moves most, up or down. In, Ga and Zn count as bonded to O within 2.65, 2.35 and 2.5 Å, and to H within 2.45, 2.2 and 2.25, and H to O within 1.3.", "film's_making": "The film is modelled by 8 cubic, periodic and stoichiometric cells of 168 atoms, with no surface and no hydrogen of their own. A learned potential cooled each from a melt, at 10 K/ps from 1,900 to 700 K, in a swollen box that it then released, which left it less dense, with wider voids. r²SCAN relaxed the cells to zero pressure, though a cube keeps a shear stress of about 1 GPa, and aged them: it put a vacancy (neutral, and +2) or a proton at each O, or a hydride beside each metal atom, relaxed, undid that and relaxed again, and kept any form that was over 0.04 eV lower with no O–O or metal–metal bond. A wider search can still find lower ones. A sputtered or ALD film isn't made so, and its structure may differ.", "known_errors": "An initial-state shift can have the wrong sign beside a defect: in our first 450 or so defects, r²SCAN's hole added 0.4 to 1.0 eV at a hydroxyl, and took 0.3 to 1.0 eV from a metal with trapped electrons, 0.2 ± 0.1 from a hydride's metal and 0.1 ± 0.2 from an O beside a vacancy. Beside a charged defect that was alone, with no free carriers, the shifts would be roughly 0.2 eV higher for each positive charge and lower for each negative one, which can be 100% of them, and that isn't added. The few drawn atoms leave the zero of the shifts with a hole unsure by about 0.04 eV, or 8% of a shift of 0.5 eV. In five defects' cells, a cutoff of 600 eV or four k-points moved r²SCAN's shifts by at most 0.01 eV, or 2% of their mean size. Between gases, such shifts were within about 5% of those of PySCF with all electrons, though each metal had only two or three gases. No larger cell was tried, and no second code has repeated a film.", "lab_check": "Against hydroxyls' measured O 1s shifts in eight crystalline hydroxides and oxyhydroxides, r²SCAN's were 14% (0.16 eV) off on average, mostly too small, which passes our bar of 25%. LAK's and HSE06's were 12% off. In amorphous InGaZnO₄, ZnGa₂O₄ and ZnAl₂O₄, seven separations of O 1s from a metal's line, less the same in that metal's own oxide, were 92% (0.23 eV) off in r²SCAN, which misses that bar, though the sources themselves scatter by 0.1 to 0.3 eV. The shifts of metal–metal bonds in GaSe and InSe had the right sign and were 33% too small, but are too few for a test. No shift at a vacancy or a hydride was checked.", "series": "XPS shifts: added H atoms in amorphous InGaZnO₄ of low density (4.75 g/cm³)", "cell": {"name": "cell 7, site 149", "atoms_with_no_defect": "In24 Ga24 Zn24 O96", "side_Å": 13.74, "film's_density_g/cm³": 4.75}, "charge": "−1", "hydrogen_is": "a hydroxyl", "atoms_within_4_Å_of_the_defect_or_described_below,_by_their_numbers_in_this_cell,_xyz_in_Å": "H 168: 0.00 0.00 0.00; O 153: 0.06 -0.77 -0.59; Ga 29: 1.20 -2.03 0.58; O 111: 1.10 -0.87 2.03; Zn 70: 1.33 -0.07 -2.18; O 149: -2.62 0.71 -0.16; In 15: -2.19 -0.72 -1.57; O 113: 1.84 1.57 -1.46; O 88: -0.53 2.89 0.23; Zn 57: -2.88 0.15 1.67; Zn 53: 0.77 3.09 -1.06; Ga 28: -2.26 2.52 -0.23; In 21: 1.74 0.92 2.96; O 83: -0.02 -3.19 1.62; O 133: 3.17 -1.70 0.24; O 128: -2.42 -2.61 -0.74; In 19: -0.12 2.80 2.32; O 121: -2.09 1.76 2.43; O 150: 1.45 -3.28 -0.80; O 109: 0.47 -1.08 -3.50; Zn 69: -1.97 -2.96 1.15; O 161: -2.27 -1.53 2.56; In 6: -0.23 -1.75 3.38; O 156: -2.06 0.34 -3.31", "about_this_form": ["Its H is bonded as at charge +1, and metals nearby trap the two further electrons. Except in Ga-rich films with no In, such forms nearly always lie over their site's form at +1 in HSE06, even with the Fermi level at the conduction edge.", "The film doesn't go back once this defect is undone, so its changes include a lasting rearrangement."], "atoms": [{"line": "O 1s of atom 153", "is": "a hydroxyl's O", "neighbours_(and_how_many_O_each_metal_has)": "Ga at 2.07 Å (5 O), Zn at 2.15 Å (4 O), In at 2.46 Å (5 O); H at 0.970 Å", "from_the_defect_Å": 0.97, "in_the_perfect_film": "Zn at 1.99 Å (4 O), In at 2.03 Å (5 O), In at 2.08 Å (5 O)", "moved_from_there_Å": 4.14, "initial-state_shift_in_r²SCAN_eV": 0.8, "of_which_the_change_from_the_perfect_film_eV": 1.46, "shift_with_the_hole_eV": {"r²SCAN": 1.35, "LAK": 1.47, "HSE06": 1.35}}, {"line": "In 3d of atom 21", "is": "a metal with a share of the trapped electrons", "neighbours": "O at 2.11, 2.18, 2.19 and 2.39 Å; nearest metal In at 2.72 Å", "from_the_defect_Å": 3.56, "in_the_perfect_film": "O at 2.03, 2.12, 2.13, 2.14 and 2.20 Å; nearest metal Ga at 3.02 Å", "moved_from_there_Å": 0.2, "s_electrons_gained_in_r²SCAN": 0.14, "initial-state_shift_in_r²SCAN_eV": -0.05, "of_which_the_change_from_the_perfect_film_eV": 0.34, "shift_with_the_hole_eV": {"r²SCAN": -0.51, "LAK": -0.47, "HSE06": -0.6}}, {"line": "In 3d of atom 19", "is": "a metal with a share of the trapped electrons", "neighbours": "O at 2.09, 2.13, 2.22 and 2.23 Å; nearest metal In at 2.72 Å", "from_the_defect_Å": 3.64, "in_the_perfect_film": "O at 2.08, 2.08, 2.12, 2.13 and 2.13 Å; nearest metal Zn at 2.97 Å", "moved_from_there_Å": 0.51, "s_electrons_gained_in_r²SCAN": 0.08, "initial-state_shift_in_r²SCAN_eV": -0.26, "of_which_the_change_from_the_perfect_film_eV": 0.56, "shift_with_the_hole_eV": {"r²SCAN": -0.68, "LAK": -0.68, "HSE06": -0.79}}], "other_atoms_within_4_Å": {"columns": "the atom (and its neighbours), its distance from the defect in Å, its initial-state shift in r²SCAN, and the change in that from the perfect film, in eV", "rows": ["Ga 29 (5 O, was 4 O) 2.44 -0.05 -0.41", "O 111 (In2Ga) 2.47 -0.63 -0.32", "Zn 70 (4 O, was 3 O) 2.55 -0.14 -0.95", "O 149 (InGaZn) 2.72 -0.02 -0.39", "In 15 (5 O, was 4 O) 2.79 0.34 -0.10", "O 113 (InZn2) 2.83 -0.52 -0.21", "O 88 (InGaZn, was InGaZn2) 2.94 -0.22 0.10", "Zn 57 (4 O) 3.33 -0.20 -0.04", "Zn 53 (3 O, was 4 O) 3.36 0.28 0.79", "Ga 28 (4 O) 3.39 -0.33 0.03", "O 83 (In2GaZn) 3.58 -0.27 -0.21", "O 133 (Ga2Zn) 3.60 -0.12 -0.36", "O 128 (InZn3) 3.64 0.57 -0.19", "O 121 (InGaZn) 3.66 -0.21 0.02", "O 150 (InGaZn) 3.67 -0.39 -0.37", "O 109 (In2Zn) 3.70 -0.77 -0.43", "Zn 69 (4 O) 3.74 -0.13 -0.24", "O 161 (In2Zn2) 3.75 0.20 -0.08", "In 6 (6 O) 3.81 -0.05 -0.12", "O 156 (In3Ga) 3.91 -0.34 -0.04"]}, "initial-state_shifts_in_r²SCAN_of_the_cell's_95_O_other_than_a_hydroxyl's": {"mean_change_from_the_perfect_film_of_the_12_within_4_Å_eV": -0.21, "greatest_eV": {"here": 0.73, "at_the_same_sites_in_the_perfect_film": 0.76}, "number_over_+0.8_eV": {"here": 0, "at_the_same_sites_in_the_perfect_film": 0}}, "rough_addition_to_the_shifts_beside_the_defect_if_it_were_alone,_with_no_background_or_free_carriers,_as_a_point_charge_in_the_film's_calculated_static_permittivity_eV": -0.31, "mean_seconds_for_one_hole_on_16_vCPUs,_with_the_last_two_starting_from_r²SCAN's_orbitals": {"the start in PBEsol": 339, "r²SCAN": 540, "LAK": 599, "HSE06": 2997}, "run_times": ["r²SCAN ground state, with core levels and field gradients, in VASP, 2 runs (168 to 169 atoms): 931 to 995 s each on 16 vCPUs (AMD EPYC).", "single points with a core hole in r²SCAN, then LAK, then HSE06, in VASP, 3 runs (169 atoms): 3,700 to 4,863 s each on 16 vCPUs (AMD EPYC, Intel Xeon).", "LAK ground state, with core levels and field gradients, in VASP (169 atoms): 778 s on 16 vCPUs (Intel Xeon).", "HSE06 ground state, with core levels and field gradients, in VASP (169 atoms): 3,410 s on 16 vCPUs (Intel Xeon)."]}